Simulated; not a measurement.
{"film": "amorphous In–Zn oxide (In:Zn = 1:3)", "defect": "two H in an oxygen vacancy", "method": "Plane-wave PAW DFT in VASP 6.6.1, with the potentials In_d, Ga_d_GW, Zn, O and H, at 450 eV, in a periodic amorphous cell of about 72 metal atoms, made self-consistent at the one k-point (¼, ¼, ¼). Each run begins with a rough one in PBEsol, which in a charged cell gives a BRMIX warning, as it starts from neutral atoms. Every run is a single point at a structure that r²SCAN relaxed in our DFT code, in a cell that a learned potential had quenched. A defect's structure is a minimum from a search about one site. It needn't be the lowest there, nor its charge the stable one. The cell has one defect for about 100 O, and a uniform background cancels any charge. Its O are matched to the perfect film's by the least movement, which also names any vacant site, and a distance from the defect is from the nearest of that site and its H. r²SCAN and LAK are meta-GGAs, and HSE06 is a screened hybrid. A shift is a core electron's binding energy, as XPS sees it, less its element's mean in the perfect cell. An initial-state shift has no hole, and is that of the depth of r²SCAN's 1s level, for the metals too. A shift with the hole comes from the cost in total energy of taking an electron from one atom's O 1s, In 3d, Ga 2p or Zn 2p shell and out of the cell, while the valence electrons relax, without spin, and the atoms and the other core electrons are held. That cost less the 1s level's depth is set against its mean over eight O, or two atoms of that metal, drawn at random from the perfect cell, and the difference is added to the initial-state shift. A defect's cell is aligned with the perfect one on the levels of the half of the atoms that lie furthest from the defect. The atoms described are any hydroxyl's O, the nearest metal to any H on metal and, where electrons are trapped, the nearby metal or pair of metals whose spheres gain most s electrons in r²SCAN. Beside an H, those must also match the metals that hold the electrons in our DFT code. If that leaves no O or no metal, the most changed one is added, which is that within 4 Å whose 1s level the defect moves most, up or down. In, Ga and Zn count as bonded to O within 2.65, 2.35 and 2.5 Å, and to H within 2.45, 2.2 and 2.25, and H to O within 1.3.", "film's_making": "The film is modelled by 7 cubic, periodic and stoichiometric cells of 153 atoms, with no surface and no hydrogen of their own. A learned potential cooled each from a melt, at 30 K/ps from 1,900 to 700 K, at no pressure. Most compositions were cooled more slowly, but those like this one then tend to crystallise. 3 more of this film's cells were dropped for beginning to crystallise. r²SCAN relaxed the cells to zero pressure, though a cube keeps a shear stress of about 1 GPa, and aged them: it put a vacancy (neutral, and +2) or a proton at each O, or a hydride beside each metal atom, relaxed, undid that and relaxed again, and kept any form that was over 0.04 eV lower with no O–O or metal–metal bond. A wider search can still find lower ones. A sputtered or ALD film isn't made so, and its structure may differ.", "known_errors": "An initial-state shift can have the wrong sign beside a defect: in our first 450 or so defects, r²SCAN's hole added 0.4 to 1.0 eV at a hydroxyl, and took 0.3 to 1.0 eV from a metal with trapped electrons, 0.2 ± 0.1 from a hydride's metal and 0.1 ± 0.2 from an O beside a vacancy. Beside a charged defect that was alone, with no free carriers, the shifts would be roughly 0.2 eV higher for each positive charge and lower for each negative one, which can be 100% of them, and that isn't added. The few drawn atoms leave the zero of the shifts with a hole unsure by about 0.04 eV, or 8% of a shift of 0.5 eV. In five defects' cells, a cutoff of 600 eV or four k-points moved r²SCAN's shifts by at most 0.01 eV, or 2% of their mean size. Between gases, such shifts were within about 5% of those of PySCF with all electrons, though each metal had only two or three gases. No larger cell was tried, and no second code has repeated a film.", "lab_check": "Against hydroxyls' measured O 1s shifts in eight crystalline hydroxides and oxyhydroxides, r²SCAN's were 14% (0.16 eV) off on average, mostly too small, which passes our bar of 25%. LAK's and HSE06's were 12% off. In amorphous InGaZnO₄, ZnGa₂O₄ and ZnAl₂O₄, seven separations of O 1s from a metal's line, less the same in that metal's own oxide, were 92% (0.23 eV) off in r²SCAN, which misses that bar, though the sources themselves scatter by 0.1 to 0.3 eV. The shifts of metal–metal bonds in GaSe and InSe had the right sign and were 33% too small, but are too few for a test. No shift at a vacancy or a hydride was checked.", "series": "XPS shifts: pairs of H in oxygen vacancies in amorphous In–Zn oxide (In:Zn = 1:3)", "cell": {"name": "cell 3, site 77", "atoms_with_no_defect": "In18 Zn54 O81", "side_Å": 12.39, "film's_density_g/cm³": 6.03}, "charge": "+2", "hydrogen_is": "one H on metal and a hydroxyl", "metals_about_the_vacant_site_in_the_perfect_film": "In2Zn2", "atoms_within_4_Å_of_the_defect_or_described_below,_by_their_numbers_in_this_cell,_xyz_in_Å": "the vacant site: 0.48 0.42 -0.12; H 152: 0.00 0.00 0.00; H 153: -2.69 -2.71 0.09; O 150: -1.78 -2.32 0.13; Zn 52: 0.20 -0.20 1.57; Zn 36: -1.71 -0.12 -0.24; O 147: -4.34 -3.32 0.31; Zn 18: -2.48 -3.31 2.11; O 138: 1.51 0.52 -2.33; In 4: 2.15 -1.07 -1.12; Zn 42: -4.81 -1.36 -0.30; Zn 50: -4.42 -3.73 -1.55; In 0: 2.43 1.87 0.85; O 141: -1.91 1.92 0.04; O 123: -1.56 -0.61 -2.20; O 75: 3.14 -0.10 0.42; O 78: 1.29 1.13 2.44; O 77: -3.59 -0.10 0.52; O 132: 0.71 -2.52 -1.02; In 9: -1.04 -2.77 -2.18; Zn 22: 0.02 -2.90 0.81; Zn 39: -0.42 3.08 -0.31; O 145: -2.09 -5.13 1.73; O 136: -2.96 -3.49 -2.78; O 106: 0.95 -1.89 2.14; O 95: -3.98 -2.34 2.80; Zn 63: -3.96 -5.28 1.14; Zn 46: -0.24 0.55 -3.13; O 91: -1.25 -0.24 2.97; O 87: 1.17 3.52 0.90; O 116: -0.92 -5.04 -1.65; Zn 60: -5.63 -2.79 1.82; Zn 27: -0.93 -5.68 0.24; O 73: 0.74 3.51 -1.82; O 109: -3.99 -5.94 -0.70; In 2: -3.45 -0.36 2.71; O 81: -4.93 -0.81 -2.13; O 82: 3.34 2.86 -0.75; In 14: 2.54 2.37 -2.69; O 121: -1.37 -3.27 3.68; Zn 49: -0.32 1.42 3.60; Zn 20: -3.30 -0.30 -2.91; O 117: 0.61 -4.70 0.87", "atoms": [{"line": "O 1s of atom 150", "is": "a hydroxyl's O", "neighbours_(and_how_many_O_each_metal_has)": "Zn at 2.01 Å (4 O), Zn at 2.23 Å (4 O), Zn at 2.32 Å (4 O), In at 2.47 Å (6 O); H at 0.989 Å", "from_the_defect_Å": 0.99, "in_the_perfect_film": "Zn at 1.96 Å (4 O), Zn at 1.99 Å (5 O), Zn at 2.06 Å (5 O), In at 2.32 Å (6 O)", "moved_from_there_Å": 0.22, "initial-state_shift_in_r²SCAN_eV": 1.0, "of_which_the_change_from_the_perfect_film_eV": 1.09, "shift_with_the_hole_eV": {"r²SCAN": 1.46, "LAK": 1.63, "HSE06": 1.51}}, {"line": "Zn 2p of atom 52", "is": "the nearest metal to an H on metal", "neighbours": "O at 1.92, 1.93 and 2.02 Å; H at 1.60 Å; nearest metal Zn at 2.64 Å", "from_the_defect_Å": 1.6, "in_the_perfect_film": "O at 1.92, 1.93, 1.95 and 1.99 Å; nearest metal Zn at 2.63 Å", "moved_from_there_Å": 0.13, "initial-state_shift_in_r²SCAN_eV": 0.84, "of_which_the_change_from_the_perfect_film_eV": 0.82, "shift_with_the_hole_eV": {"r²SCAN": 0.34, "LAK": 0.27, "HSE06": 0.32}}], "other_atoms_within_4_Å": {"columns": "the atom (and its neighbours), its distance from the defect in Å, its initial-state shift in r²SCAN, and the change in that from the perfect film, in eV", "rows": ["Zn 36 (4 O and 1 H, was 5 O) 1.73 0.75 0.55", "O 147 (Zn4, was Zn5) 1.77 0.29 0.18", "Zn 18 (4 O, was 5 O) 2.11 0.21 0.50", "O 138 (In2Zn, was In2Zn2) 2.44 -0.09 -0.18", "In 4 (4 O, was 5 O) 2.46 0.10 0.22", "Zn 42 (4 O) 2.54 0.32 0.00", "Zn 50 (4 O, was 3 O) 2.60 0.71 -0.16", "In 0 (5 O, was 6 O) 2.62 -0.23 0.16", "O 141 (InZn3) 2.71 0.20 0.07", "O 123 (InZn3) 2.76 0.71 0.12", "O 75 (In3, was In4) 2.76 0.18 0.15", "O 78 (In2Zn2) 2.77 -0.28 0.32", "O 77 (In2Zn2) 2.79 0.54 0.27", "O 132 (In2Zn2) 2.81 -0.08 0.22", "In 9 (6 O) 2.81 0.22 0.14", "Zn 22 (4 O) 2.81 0.13 0.34", "Zn 39 (4 O) 2.82 0.17 0.12", "O 145 (Zn4) 2.98 -0.41 0.16", "O 136 (In2Zn2) 2.99 0.18 0.00", "O 106 (InZn3) 3.01 0.03 0.11", "O 95 (InZn3) 3.02 0.00 0.18", "Zn 63 (4 O) 3.06 0.00 0.28", "Zn 46 (4 O) 3.10 0.06 -0.09", "O 91 (InZn3) 3.23 0.12 0.01", "O 87 (InZn3) 3.33 -0.37 0.15", "O 116 (In2Zn2) 3.41 0.17 -0.01", "Zn 60 (4 O) 3.41 0.33 0.14", "Zn 27 (4 O) 3.46 -0.31 0.07", "O 73 (InZn3) 3.53 -0.20 -0.06", "O 109 (InZn4, was InZn3) 3.57 0.41 0.22", "In 2 (6 O) 3.59 0.05 0.06", "O 81 (Zn4) 3.68 0.23 0.06", "O 82 (In2Zn2) 3.81 -0.12 -0.03", "In 14 (6 O) 3.83 -0.28 -0.03", "O 121 (Zn4) 3.87 -0.35 0.18", "Zn 49 (4 O) 3.89 0.05 0.01", "Zn 20 (4 O, was 3 O) 3.89 0.60 -0.04", "O 117 (InZn3) 3.94 -0.09 0.13"]}, "initial-state_shifts_in_r²SCAN_of_the_cell's_79_O_other_than_a_hydroxyl's": {"mean_change_from_the_perfect_film_of_the_21_within_4_Å_eV": 0.11, "greatest_eV": {"here": 0.71, "at_the_same_sites_in_the_perfect_film": 0.59}, "number_over_+0.8_eV": {"here": 0, "at_the_same_sites_in_the_perfect_film": 0}}, "rough_addition_to_the_shifts_beside_the_defect_if_it_were_alone,_with_no_background_or_free_carriers,_as_a_point_charge_in_the_film's_calculated_static_permittivity_eV": 0.42, "mean_seconds_for_one_hole_on_16_vCPUs,_with_the_last_two_starting_from_r²SCAN's_orbitals": {"the start in PBEsol": 107, "r²SCAN": 172, "LAK": 312, "HSE06": 1128}, "run_times": ["r²SCAN ground state, with core levels and field gradients, in VASP, 2 runs (153 to 154 atoms): 362 to 577 s each on 16 vCPUs (AMD EPYC).", "single points with a core hole in r²SCAN, then LAK, then HSE06, in VASP, 2 runs (154 atoms): 1,703 to 1,737 s each on 16 vCPUs (AMD EPYC, Intel Xeon).", "LAK ground state, with core levels and field gradients, in VASP (154 atoms): 522 s on 16 vCPUs (AMD EPYC).", "HSE06 ground state, with core levels and field gradients, in VASP (154 atoms): 2,147 s on 16 vCPUs (Intel Xeon)."]}